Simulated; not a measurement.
{"formula": "Sc2Cu2Ga", "space_group": "Immm", "property": "Bader charges", "method": {"name": "r²SCAN, with Bader's analysis of the density", "program": "our DFT code", "known_error": "In our tests on over 100 crystals, our DFT code's and VASP's mean charges of an element differed by 0.01 e in the median, and by about 0.3 e at most, in perchlorates, where our DFT code's match a calculation with all the electrons."}, "notes": ["A Bader charge is not an oxidation state: in a salt it's usually smaller, and in an alloy it also counts how the atoms share the space.", "Our own script averages the atoms' charges, and gives any maximum of the density on a bond between two like atoms of a non-metal or metalloid to those atoms.", "Electrons between the atoms, as in an electride, count as an atom's unless the density has a maximum there."], "caution": "The crystal's structure or ground state is in some doubt; see the notes after the results.", "structure": {"cell": {"a": 4.081, "b": 5.145, "c": 8.014}, "sites": [["Sc", "4i", 0, 0, 0.3001], ["Cu", "4g", 0, 0.2681, 0], ["Ga", "2b", 0, 0.5, 0.5]], "relaxed_in": "r²SCAN", "starting_structure": "a calculated one from the Alexandria database"}, "values": {"mean_charges_e": {"Sc": 1.5, "Cu": -1.08, "Ga": -0.84}, "mean_basin_volumes_Å3": {"Sc": 12.2, "Cu": 19.2, "Ga": 21.4}}, "ground_state": {"method": "r²SCAN", "program": "our DFT code", "energy_above_hull_meV_per_atom": 42, "magnetic_order": "ferromagnetic", "kind_of_order_is_decided_in_this_method": false}, "notes_on_the_results": {"notes": ["The remaining notes are on the crystal's structure and ground state.", "The magnetic order is undecided, since the lowest states are too close to rank with confidence. DFT often gives a metal weak moments that the real one lacks, so this one's may not be real."]}, "run_times": {"this_property": ["Our DFT code, r²SCAN single point with Bader charges (5 atoms, 1,080 k-points, spin-polarised): 2.3 min on 4 vCPUs (Intel Xeon)."]}}